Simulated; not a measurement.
{"formula": "MnTi3Sn2(PO4)6", "space_group": "R3", "property": "magnetic ground state among collinear orders", "method": {"name": "r²SCAN+U (U = 1.7 eV on Mn and 1.4 eV on Ti)", "program": "dft", "known_error": "On oxides and halides with a U in our tests, it told rightly whether a magnet has a net moment or is an antiferromagnet in 158 of 184, missed measured ordered moments by 0.3 μB on average, and gave an order to 10 of 11 that really have none. Its competing phases and elements may have used one too. Put on one zero, their energies agreed within 0.13 meV per atom in nine of ten, but about one magnetic run in fifty ended in another state."}, "notes": ["The moments are spins alone, and a site's is that within a sphere whose radius is about 0.4 of its atom's shortest bond.", "The values with spin–orbit coupling rest on a further run, with no atom moved and the spins started along c. All the others leave it out.", "In our tests on oxides, the gap in r²SCAN with a U missed measured ones by 0.5 eV on average, and was about as often too wide as too narrow."], "caution": "Some of these results are doubtful; see the notes after them.", "values": {"magnetic_order": "ferromagnetic", "kind_of_order_is_decided_in_this_method": false, "net_moment_μB_per_formula_unit": 5.0, "magnetisation_T": 0.12, "site_moments_μB": {"Mn": 4.18}, "with_spin_orbit": {"sizes_of_spin_moments_μB": {"Mn": 4.17}, "net_spin_moment_μB_per_formula_unit": 5.0}, "without_it_on_the_same_k_points": {"sizes_of_spin_moments_μB": {"Mn": 4.18}, "net_spin_moment_μB_per_formula_unit": 5.0}}, "structure": {"cell": {"a": 8.36, "c": 23.463}, "sites": [["Mn", "3a", 0, 0, 0.0083], ["Ti", "3a", 0, 0, 0.1926], ["Ti", "3a", 0, 0, 0.4962], ["Ti", "3a", 0, 0, 0.7016], ["Sn", "3a", 0, 0, 0.3315], ["Sn", "3a", 0, 0, 0.8734], ["P", "9b", 0.0041, 0.2966, 0.0981], ["P", "9b", 0.0544, 0.6747, 0.2652], ["O", "9b", -0.0208, 0.8021, 0.5439], ["O", "9b", -0.0097, 0.8204, 0.2594], ["O", "9b", 0.0624, 0.2111, 0.7479], ["O", "9b", 0.0936, 0.2479, 0.0509], ["O", "9b", 0.1283, 0.4972, 0.1167], ["O", "9b", 0.1747, 0.7232, 0.3182], ["O", "9b", 0.1613, 0.462, 0.8191], ["O", "9b", 0.1853, 0.7327, 0.6037]], "relaxed_in": "r²SCAN+U (U = 1.7 eV on Mn and 1.4 eV on Ti)", "starting_structure": "a calculated one from the Materials Project"}, "ground_state": {"method": "r²SCAN+U", "program": "dft", "energy_above_hull_meV_per_atom": 5}, "notes_on_the_results": {"notes": ["The magnetic order is undecided, since the lowest states are too close to rank with confidence. One of them has opposed spins and no net moment, and the values are for another. The spins lie 8.4 Å or more apart and hardly couple, so they would be paramagnetic at all but the lowest temperatures.", "This is the lowest state found from four collinear starts. With the full k-points, and relaxed only where that promised a gain, the best other state, in which the share of Mn–Mn pairs that are opposed is 2/3 at 8.36 Å and 1/3 at 9.19 Å, lies within 0.1 meV per Mn of it."]}}